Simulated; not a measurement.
{"formula": "AuTiF6", "space_group": "P-1", "property": "orbital make-up of the electronic states", "method": {"name": "r²SCAN+U+rVV10 (U = 1.4 eV on Ti), with Löwdin's projections of the states", "program": "our DFT code", "known_error": "In our tests on eleven compounds of Cr to Ni, VASP's U, which acts on other orbitals than our DFT code's, gave the d states 1 to 9 points more of the valence edge, in one made the lowest empty state another band's, and moved the d states' centre up by up to 0.4 eV and the anion's p down by up to 0.6 in the five where those were compared, while another choice of orbitals often changes a share by 10 to 60% of itself."}, "notes": ["Our DFT code projects the states on free atoms' orbitals, made orthogonal by Löwdin's method, and our own script averages over energy, so counts and shares are approximate.", "A shell's centre is the mean energy of the middle 80% of its filled states, over all its element's atoms, and its marks are the means around their 10% and 90% points. Its count includes its share of the bonds, so a formally empty shell has one too.", "What a shell has below the lowest energy that is counted, as in the 2s bands of N, O and F, is left out, so its count can be short.", "Energies are from the valence-band top, and states are counted down to −12 eV. A shell may have gaps between its marks, so its centre is a mean and needn't be a level. Weight in a distant band can pull a mark far out, and the centre too.", "The U lowers the filled states of the shell that it acts on and raises the empty ones, so these figures depend on its size.", "The shares of the highest filled and the lowest empty state are means over any states that are degenerate with them. Those within 0.3 eV can differ, since a flatter band nearby can outweigh that state.", "The rest of the states lies in shells that aren't named, such as most elements' outer s, or in no orbital, as between the atoms. Most metals' empty p shells aren't projected on, so their neighbours' counts and shares take in part of that weight.", "These states are calculated without spin–orbit coupling, which would split Au 5d.", "The remaining notes are on the crystal's structure and ground state.", "With spin–orbit coupling a gap in r²SCAN+U+rVV10 is usually too narrow, so it needn't be nearer the real one than the gap without.", "r²SCAN+U+rVV10 can choose the wrong magnetic order, or give one to a crystal that really has none."], "caution": "The crystal's structure or ground state is in some doubt; see the notes after the results.", "values": {"filled_shells": {"Au 5d": {"electrons_per_atom": 9.1, "centre_eV": -1.98, "lower_mark_eV": -5.4, "upper_mark_eV": -0.4}, "Ti 3d": {"electrons_per_atom": 1.7, "centre_eV": -4.6, "lower_mark_eV": -6.1, "upper_mark_eV": -2.2}, "F 2p": {"electrons_per_atom": 5.5, "centre_eV": -3.76, "lower_mark_eV": -5.6, "upper_mark_eV": -2.1}}, "shares_within_0.3_eV_of_the_valence_band_top_percent": {"Au 5d": 54, "F 2p": 39, "Ti 3d": 3, "the rest": 4}, "shares_within_0.3_eV_of_the_conduction_band_bottom_percent": {"Au 5d": 64, "F 2p": 25, "Ti 3d": 7, "the rest": 4}, "shares_of_the_highest_filled_state_percent": {"Au 5d": 55, "F 2p": 41, "Ti 3d": 1, "the rest": 3}, "shares_of_the_lowest_empty_state_percent": {"Au 5d": 62, "F 2p": 24, "Ti 3d": 10, "the rest": 4}}, "structure": {"cell": {"a": 4.999, "b": 5.008, "c": 5.47, "alpha": 66.73, "beta": 87.76, "gamma": 61.4}, "sites": [["Au", "1a", 0, 0, 0], ["Ti", "1f", 0.5, 0, 0.5], ["F", "2i", 0.1393, 0.1459, 0.2626], ["F", "2i", 0.2425, 0.1888, 0.7228], ["F", "2i", 0.4847, 0.3965, 0.2959]], "relaxed_in": "r²SCAN+U+rVV10 (U = 1.4 eV on Ti)", "starting_structure": "a calculated one from the Alexandria database"}, "ground_state": {"method": "r²SCAN+U+rVV10", "program": "our DFT code", "energy_above_hull_meV_per_atom": 49, "magnetic_order": "antiferromagnetic"}, "notes_on_the_results": {"notes": ["The remaining notes are on the crystal's structure and ground state.", "The crystal has moments on Au, which has no U, and in our tests on such compounds the gap in r²SCAN+U+rVV10 was typically a third of HSE06's."]}, "run_times": {"this_property": ["Our DFT code, r²SCAN+U+rVV10 single point with density of states (16 atoms, 90 k-points, 924-point k-mesh for the density of states, spin-polarised): 93 s on 16 vCPUs (AMD EPYC)."]}}